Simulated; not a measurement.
{"formula": "Al4SiO8", "space_group": "C2/m", "property": "relaxed structure and formation energy", "method": {"name": "r²SCAN", "program": "dft", "known_error": "On oxides and halides in our tests, it missed measured formation enthalpies by 0.07 eV per atom and volumes by 1% on average. Its competing phases and elements may have used any of our builds. Put on one zero, their energies agreed within 0.13 meV per atom in nine of ten, but about one magnetic run in fifty ended in another state."}, "notes": ["A learned potential took the relaxation's first steps, and DFT finished it. No distortion of lower symmetry was looked for, except any that an order of spins or orbitals brings, so the crystal may be unstable against one.", "The hull is built from a list of measured and predicted phases of these elements, in the same method. Most of those were relaxed by a learned potential and then loosely by DFT, which in a few left the potential's cell as it was.", "A label such as Al1 counts that element's sites, in the structure's order.", "The formation energy is relative to fcc Al, diamond Si and O₂ molecules.", "Our list of phases has no other structure of this formula, so none was compared.", "The gap in r²SCAN is typically 20 to 30% too narrow, by our tests."], "structure": {"cell": {"a": 11.779, "b": 2.854, "c": 9.036, "beta": 125.56}, "sites": [["Al", "4i", 0.2415, 0, 0.6399], ["Al", "4i", 0.4611, 0, 0.2804], ["Si", "2a", 0, 0, 0], ["O", "4i", 0.1116, 0, 0.6974], ["O", "4i", 0.1577, 0, 0.2116], ["O", "4i", 0.3558, 0, 0.5391], ["O", "4i", 0.4427, 0, 0.0728]], "relaxed_in": "r²SCAN", "before_relaxation": {"source": "a calculated one from the Open Quantum Materials Database", "space_group": "C2/m", "cell": {"a": 11.735, "b": 2.865, "c": 9.046, "beta": 125.47}, "sites": [["Al", "4i", 0.2418, 0, 0.6396], ["Al", "4i", 0.4604, 0, 0.2793], ["Si", "2a", 0, 0, 0], ["O", "4i", 0.1126, 0, 0.6987], ["O", "4i", 0.1569, 0, 0.2129], ["O", "4i", 0.356, 0, 0.5388], ["O", "4i", 0.4403, 0, 0.0706]]}}, "values": {"formation_energy_eV_per_atom": -3.185, "energy_above_hull_meV_per_atom": 61, "cohesive_energy_eV_per_atom": 6.4, "band_gap_eV": 5.53, "gap_is_direct": false, "least_direct_gap_eV": 5.59, "density_g_per_cm3": 3.55, "volume_Å3_per_atom": 9.5, "magnetic_order": "none", "dimensions_of_bonding": 3, "is_polar": false, "nearest_neighbours_Å": {"Si–O": 1.72, "Al–O": 1.74}, "neighbours": {"Al1": "6 O at 1.84 to 2.02 Å [AlO₆ octahedron, angles 81 to 102°]", "Al2": "4 O (2 at 1.74, 1 at 1.76 and 1 at 1.80 Å) [AlO₄ tetrahedron]", "Si": "6 O (2 at 1.72 and 4 at 1.86 Å) [SiO₆ octahedron, angles 79 to 101°]", "O1": "3 Al (2 at 1.74 and 1 at 1.88 Å)", "O2": "1 Si at 1.72 Å and 2 Al at 1.84 Å", "O3": "4 Al (1 at 1.80, 2 at 1.95 and 1 at 2.02 Å)", "O4": "1 Al at 1.76 Å and 2 Si at 1.86 Å"}, "shortest_distances_of_other_pairs_Å": {"Al–Al": 2.85, "Si–Si": 2.85, "Al–Si": 3.16}, "lowest_mixture_of_other_formulas": [{"formula": "Al2SiO5", "space_group": "P-1", "share_of_atoms": 0.615, "formation_energy_eV_per_atom": -3.207, "structure_is_from": "the Materials Project"}, {"formula": "Al2O3", "space_group": "R-3c", "share_of_atoms": 0.385, "formation_energy_eV_per_atom": -3.308, "structure_is_from": "the Materials Project"}], "energy_above_that_mixture_meV_per_atom": 61}, "measured": ["Measured on Al4SiO8 (mullite, Pbam): band gap 7.7 eV (single crystal, electron energy loss).", "Measured on Al4SiO8 (mullite, Pbam): band gap 7.7 eV (single crystal, 2:1-mullite).", "Measured on Al4SiO8 (2:1 mullite, Pbam): density 3.125 g/cm³ (298 K, X-ray diffraction).", "Measured on Al4SiO8 (mullite, Pbam): density 3.096 g/cm³ (single crystal, 298 K)."], "notes_on_the_results": {"notes": ["Through its 6 O, Al1 shares edges with 4 Al, and corners with 5 Al (Al–O–Al 111 to 125°) and 2 Si. Through its 4 O, Al2 shares corners with 7 Al (Al–O–Al 111 to 125°) and 2 Si. Through its 6 O, Si shares edges with 2 Si, and corners with 8 Al.", "The relaxed crystal is itself among the listed phases, one from OQMD.", "No moments survive from a start with parallel spins.", "The band gap is indirect, from the zone-boundary point k = (1, 0, −0.5) to Γ. The least direct gap lies at Γ. Here k is in the reciprocal axes of the conventional cell."]}, "run_times": {"relaxation_and_ground_state": ["The learned potential PET-MAD, first guess at the structure, which DFT may not use (13 atoms): 16 s on 4 vCPUs (Intel Xeon).", "r²SCAN single point, 2 runs (13 atoms): 7 s (300 k-points) and 8 s (80 k-points, spin-polarised) on 4 vCPUs.", "r²SCAN relaxation (13 atoms, 80 k-points, 5 steps): 7 s on 4 vCPUs (AMD EPYC 9R45).", "r²SCAN single point with band energies, 2 runs (13 atoms, 80 k-points): 4 s (bands at 10 k-points) and 10 s (bands at 157 k-points) on 4 vCPUs.", "Together these used 3.5 vCPU-minutes."]}}